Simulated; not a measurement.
{"formula": "NbW4", "space_group": "C2/m", "property": "Bader charges", "method": {"name": "r²SCAN, with Bader's analysis of the density", "program": "our DFT code", "known_error": "In our tests on over 100 crystals, our DFT code's and VASP's mean charges of an element differed by 0.01 e in the median, and by about 0.3 e at most, in perchlorates, where our DFT code's match a calculation with all the electrons."}, "notes": ["Sites are numbered by element in the order of the structure's list, and are given only where an element's atoms differ by 0.05 e or more.", "A Bader charge is not an oxidation state: in a salt it's usually smaller, and in an alloy it also counts how the atoms share the space.", "Our own script averages the atoms' charges, and gives any maximum of the density on a bond between two like atoms of a non-metal or metalloid to those atoms.", "Electrons between the atoms, as in an electride, count as an atom's unless the density has a maximum there.", "The values leave out spin–orbit coupling."], "structure": {"cell": {"a": 13.163, "b": 4.513, "c": 2.76, "beta": 98}, "sites": [["Nb", "2a", 0, 0, 0], ["W", "4i", 0.2009, 0, 0.7974], ["W", "4i", 0.3983, 0, 0.5987]], "relaxed_in": "r²SCAN", "starting_structure": "a calculated one from the Alexandria database"}, "values": {"mean_charges_e": {"Nb": 0.71, "W": -0.18}, "charges_of_unlike_sites_e": {"W1": -0.12, "W2": -0.24}, "mean_basin_volumes_Å3": {"Nb": 13.8, "W": 16.8}}, "ground_state": {"method": "r²SCAN", "program": "our DFT code", "energy_above_hull_meV_per_atom": 9, "magnetic_order": "none"}, "run_times": {"this_property": ["Our DFT code, r²SCAN single point with Bader charges (5 atoms, 1,080 k-points): 33 s on 4 vCPUs (AMD EPYC)."]}}